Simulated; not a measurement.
{"material": "amorphous W₆₅Mo₃₅", "family": "amorphous metals", "design": {"base": "W", "second": "Mo", "second_percent": 35, "third": null, "third_percent": 0, "fourth": null, "fourth_percent": 0}, "nominal_atomic_percent": {"Mo": 35.0, "W": 65.0}, "method": "One cell of this glass, which learned potentials quenched from the melt and DFT then relaxed. One cell's values scatter about the glass's. So fast a quench leaves more disorder than a real glass has, and the composition may really crystallise or unmix. VASP then calculated the cells in r²SCAN at one k-point, without spin. A cell counts as relaxed if no force is over 0.15 eV/Å. For the moduli, our DFT code relaxed the atoms of this cell further, to a tolerance of 0.01 eV/Å, in r²SCAN at one k-point, at VASP's volume and with spin treated as in VASP. No atom moved by more than 0.09 Å. Our DFT code then relaxed the atoms again under each of six strains, at ±1%. A cell gives no moduli if an atom then moves by over 0.15 Å. One k-point is coarse for a metal, so a finer mesh could move the moduli either way. The moduli are Voigt's averages, an upper bound. Neighbours are counted within the mean of their solid-angle shells, and their means are over the atoms. The mean bond length averages each kind of bond's median. The formation energy is from the elements' crystals and molecules, whose runs had their own cutoff and k-meshes, with no correction.", "check_against_measurements": {"summary": "Against measurements on amorphous metals, this method's mean error, and its root-mean-square error in a change, were: density 3% high and 9% (31 cases); Young's modulus 9% low and 17% (58 cases, and 2 with no value). Over amorphous materials of all sorts, they were 1% high and 2% for 50 bond lengths, and 1% high and 13% for 53 coordination numbers. No formation energy or thermal conductivity was compared. Magnetisations were compared almost only for alloys rich in Fe, Co and Ni. The spins start parallel, so a dilute alloy can keep a moment here and really be no ferromagnet, as Co₄₅Y₅₅ did, with 0.12 T. Moduli for which DFT relaxed the atoms under strain, as here, weren't compared with measurements. In those that were, a learned potential proposed how the atoms shift, which relaxes them less fully, and so gives stiffer values. So this record's method is probably further below measured moduli, on average, than that comparison shows.", "properties": {"density": {"bar": "missed, with an error in a change of 9%, against a bar of 5.5% and 80% for predicting no change", "least_change_taken_as_resolved": "10%"}, "Young's modulus": {"bar": "unchecked", "least_change_taken_as_resolved": "22%"}}}, "atoms_in_the_cell": {"Mo": 35, "W": 65}, "density_g_per_cm3": 15.601, "youngs_modulus_gpa": 189.705, "mean_coordination": 12.94, "mean_bond_length_angstrom": 2.893, "formation_energy_ev_per_atom": 0.344, "bulk_modulus_gpa": 272.38, "shear_modulus_gpa": 68.539, "failures": [], "structure_from_the_learned_potential": {"cubic_cell_side_angstrom": 11.764, "positions_angstrom": {"Mo": [[0.105, 6.984, 2.861], [7.623, 9.0, 4.822], [3.924, 10.423, 1.716], [7.961, 5.998, 5.318], [6.708, 2.347, 1.346], [3.429, 9.074, 6.005], [3.451, 10.164, 10.994], [8.126, 0.245, 5.171], [2.046, 2.398, 7.909], [4.928, 8.952, 3.902], [0.283, 4.52, 8.344], [7.928, 10.415, 7.338], [10.505, 8.199, 10.304], [6.139, 8.346, 8.819], [4.398, 7.67, 1.132], [5.889, 6.591, 3.529], [6.592, 1.102, 7.713], [4.369, 1.58, 2.361], [8.332, 9.708, 10.02], [0.956, 8.272, 5.337], [10.922, 0.515, 4.406], [1.503, 4.513, 3.929], [8.848, 7.192, 2.925], [5.568, 3.693, 8.623], [6.003, 11.043, 9.457], [1.243, 7.775, 0.626], [10.685, 11.122, 10.918], [8.674, 0.37, 9.407], [3.412, 7.489, 10.247], [10.368, 10.12, 5.889], [2.348, 9.022, 3.146], [1.223, 9.827, 7.504], [3.88, 11.452, 4.303], [9.236, 1.826, 11.584], [0.718, 6.108, 10.32]], "W": [[0.213, 1.724, 0.35], [7.178, 5.672, 8.142], [0.464, 4.732, 1.219], [9.706, 8.943, 0.936], [7.206, 6.562, 1.09], [9.797, 4.872, 6.72], [2.896, 6.209, 2.563], [6.199, 2.014, 4.438], [1.464, 0.085, 9.692], [1.631, 0.299, 2.641], [9.375, 3.885, 1.62], [5.124, 4.752, 1.522], [6.805, 9.058, 2.033], [1.143, 9.003, 9.917], [4.187, 3.941, 3.902], [3.739, 9.534, 8.548], [5.48, 5.958, 10.625], [0.407, 0.545, 6.947], [9.032, 10.292, 3.193], [9.287, 2.991, 4.67], [10.141, 7.56, 5.149], [5.691, 10.836, 6.019], [3.109, 4.696, 9.258], [1.036, 10.479, 0.62], [6.038, 8.917, 11.331], [2.141, 1.832, 4.826], [11.302, 7.551, 7.773], [8.742, 7.882, 7.607], [7.473, 3.205, 6.478], [5.385, 0.152, 0.222], [0.057, 3.081, 5.927], [0.497, 5.847, 5.81], [1.385, 10.824, 5.039], [10.129, 6.182, 0.447], [11.228, 1.757, 9.162], [1.697, 3.12, 10.641], [10.699, 3.854, 10.831], [2.818, 0.912, 0.2], [9.552, 1.36, 6.996], [5.573, 4.888, 5.871], [11.56, 2.531, 2.985], [4.487, 2.231, 6.413], [8.661, 3.176, 8.945], [2.026, 7.034, 7.824], [7.649, 4.442, 11.074], [3.44, 6.568, 5.141], [2.442, 3.182, 1.84], [7.96, 11.318, 0.519], [2.918, 5.397, 0.062], [10.631, 11.746, 1.676], [3.279, 0.011, 7.115], [9.769, 5.726, 9.281], [6.005, 7.82, 6.281], [4.501, 6.403, 7.868], [10.488, 5.061, 3.779], [7.29, 4.233, 3.29], [8.655, 1.39, 2.689], [6.75, 1.785, 10.414], [10.603, 10.465, 8.457], [2.768, 4.404, 6.5], [4.605, 3.092, 11.353], [11.544, 9.561, 3.063], [6.4, 11.425, 3.076], [4.022, 1.291, 9.434], [8.024, 7.201, 10.469]]}}, "structure_relaxed_by_dft": {"cubic_cell_side_angstrom": 11.767, "positions_angstrom": {"Mo": [[0.077, 7.041, 2.813], [7.647, 9.05, 4.81], [3.939, 10.464, 1.728], [7.974, 6.041, 5.301], [6.672, 2.497, 1.439], [3.499, 9.103, 6.045], [3.418, 10.269, 10.966], [8.11, 0.311, 5.234], [1.97, 2.434, 7.92], [4.981, 9.007, 3.912], [0.278, 4.548, 8.351], [7.989, 10.464, 7.427], [10.476, 8.247, 10.356], [6.107, 8.395, 8.8], [4.373, 7.727, 1.102], [5.856, 6.631, 3.495], [6.578, 1.184, 7.764], [4.344, 1.565, 2.384], [8.313, 9.744, 10.116], [1.017, 8.329, 5.382], [10.932, 0.552, 4.473], [1.499, 4.555, 3.927], [8.894, 7.271, 2.909], [5.701, 3.798, 8.786], [5.985, 11.125, 9.462], [1.154, 7.79, 0.594], [10.739, 11.13, 10.946], [8.698, 0.402, 9.466], [3.422, 7.507, 10.279], [10.365, 10.147, 5.932], [2.4, 9.064, 3.208], [1.283, 9.917, 7.587], [3.962, 11.47, 4.397], [9.268, 1.841, 11.657], [0.715, 6.104, 10.326]], "W": [[0.271, 1.707, 0.333], [7.237, 5.727, 8.123], [0.459, 4.746, 1.231], [9.86, 9.071, 1.001], [7.198, 6.623, 1.118], [9.82, 4.883, 6.721], [2.861, 6.283, 2.595], [6.2, 2.045, 4.5], [1.462, 0.143, 9.706], [1.692, 0.356, 2.684], [9.335, 3.977, 1.643], [5.084, 4.849, 1.506], [6.872, 9.103, 2.023], [1.158, 9.016, 10.001], [4.206, 3.933, 3.884], [3.752, 9.503, 8.551], [5.491, 5.984, 10.622], [0.392, 0.603, 6.971], [9.079, 10.401, 3.247], [9.295, 3.022, 4.671], [10.188, 7.61, 5.194], [5.753, 10.843, 6.111], [3.122, 4.695, 9.218], [1.139, 10.53, 0.673], [5.996, 8.96, 11.32], [2.185, 1.867, 4.841], [11.3, 7.593, 7.806], [8.726, 7.91, 7.542], [7.481, 3.257, 6.499], [5.403, 0.206, 0.245], [0.053, 3.136, 5.848], [0.469, 5.896, 5.822], [1.447, 10.878, 5.104], [10.101, 6.21, 0.438], [11.208, 1.758, 9.235], [1.689, 3.17, 10.631], [10.686, 3.888, 10.864], [2.842, 0.971, 0.201], [9.543, 1.468, 7.048], [5.572, 4.877, 5.878], [11.573, 2.521, 2.979], [4.47, 2.357, 6.502], [8.644, 3.213, 9.003], [2.016, 7.069, 7.857], [7.683, 4.481, 11.146], [3.503, 6.587, 5.157], [2.423, 3.209, 1.836], [7.972, 11.365, 0.587], [2.899, 5.434, 0.05], [10.664, 0.049, 1.716], [3.307, 0.102, 7.194], [9.798, 5.788, 9.308], [6.064, 7.792, 6.276], [4.52, 6.398, 7.856], [10.499, 5.113, 3.767], [7.274, 4.289, 3.374], [8.626, 1.449, 2.709], [6.766, 1.834, 10.494], [10.616, 10.44, 8.483], [2.707, 4.45, 6.495], [4.568, 3.162, 11.363], [11.613, 9.626, 3.128], [6.42, 11.49, 3.054], [4.058, 1.454, 9.457], [8.001, 7.226, 10.477]]}}, "run_times": ["tight r²SCAN relaxation in our DFT code, 6 runs (100 atoms): 30 to 112 s each on 16 vCPUs (AMD EPYC, Intel Xeon).", "r²SCAN relaxations in our DFT code at a strain of each sign, 24 runs (100 atoms): 60 to 240 s each on 16 vCPUs (AMD EPYC, Intel Xeon)."]}